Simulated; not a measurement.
{"property": "core-level binding energies and their shifts (XPS)", "surface": "bare NiAl(110)", "species": "B2H6 (diborane), after a reaction on the surface. It is split into B2H5 (bonded to the surface's Al and Ni) and H (bonded to the surface's Ni). Within the adsorbate 2 B–H bonds opened.", "structure_from": "r²SCAN+rVV10 in our DFT code relaxed it, after a search with a learned potential. That search was for the whole adsorbate and met this product on the way, so other products may lie lower, and the barrier to it wasn't calculated. In that functional it lies at -1.61 eV from the clean slab and the free adsorbate.", "series": ["Core levels of the products of the adsorption of B2H6 on bare silicides and aluminides, changing the compound"], "slab": "The slab was cut from the bulk crystal, with 4 atomic layers. The lowest 2 are held at the bulk's places. Here its cell has 32 Ni, 32 Al, 2 B and 6 H in all, on 0.92 nm², which makes 1.08 of the added species per nm².", "definition": "A binding energy is the energy that takes one electron out of that atom's core shell, with the other electrons relaxed and the nuclei held, as in the main line of an X-ray photoelectron spectrum (XPS). It counts from the Fermi level. For a shift from a gas, the clean face's work function is added. A shift is this line less the other, so that a positive one is a higher binding energy. Its initial-state part is the change in the depth of the shell's Kohn–Sham level without a hole, and its final-state part is the rest, which is negative where the hole is better screened. Satellites, multiplets and vibrations are left out.", "method": "Plane-wave PAW DFT in VASP 6.6.1, in r²SCAN, RPBE and PBEsol, all on that one structure, with a cutoff of 450 eV, real-space projectors, Gaussian smearing of 0.15 eV, a Γ-centred 3×3 mesh, and the Coulomb kernel cut off across the vacuum. The PAW files are Ni, Al_GW, B and H. Each energy is the difference of two self-consistent total energies, with and without the hole (ΔSCF). The hole is spherical and has no spin, and the rest of the core is frozen. The runs have no spin. The electron goes to the Fermi level. Our own classical correction, for a charge and its mirror image with the calculated dipole, takes out the repulsion of the hole's periodic images. Charges are Bader's, from critic2, and count the hole's own. They're only a rough guide to a shift, since a hole makes its atom's basin swell, and the border between two atoms of one element moves easily. So a species' gain of Bader electrons overstates what the hole draws from the slab, most of all where its atom is bonded to the surface. A bond here is a distance within about 0.4 Å of the sum of two covalent radii.", "scale": "The calculation gives only differences, so each functional is made to match one measured line of each element, which no shift depends on: B 1s at 199.98 eV in BCl3 gas (as given by Beach, 1985); Ni 2p3/2 at 852.8 eV from the Fermi level in NiAl (as given by Hsu et al., 1988); Al 2p3/2 at 72.7 eV from the Fermi level in aluminium (as given by Preobrajenski et al., 2021).", "known_errors": "Our lab check was on faces of metals, clean and with atoms or small molecules. r²SCAN missed 19 measured shifts of the substrate's own top atoms by 0.07 eV on average, or 20% of their mean size (RPBE by 0.06 eV and PBEsol by 0.06 eV), and by 0.1 at most, and had the right sign in 15 of the 15 of 0.2 eV or more. It missed 34 binding energies by 0.20 eV on average, or 0.05% (RPBE by 0.26 eV and PBEsol by 0.27 eV), and by 0.7 at most. In a change of those from one species or surface to another it missed by 0.29 eV, or 23% of the changes' mean size. That met our own marks. It had no case like this one, with such a species on this sort of substrate, so these values' errors may be larger. The scale of Al is set in a metallic crystal, and carries over to other materials less well. On such scales r²SCAN's binding energies of gases were off from measurements by -0.1 to +0.1 eV for Sn, -1.2 to -0.3 eV for Ti, -1.1 to -0.3 eV for Cr, +0.3 to +0.4 eV for Fe and +0.2 to +0.9 eV for Co (at most 0.3%), and no other element was tested. A distance between such a line and another element's has that error too, and shifts between like compounds should be surer. On the molecules by which we chose the PAW files, r²SCAN's shifts differed on average from those of all-electron PySCF, whose whole core relaxes, by 0.10 eV for B (3%; 5 molecules; 0.12 eV in the final-state part alone), 0.08 eV for Ni (8%; 3 molecules; 0.23 eV in the final-state part alone) and 0.15 eV for Al (6%; 6 molecules; 0.09 eV in the final-state part alone). In tests on Al, Cu or Ru, a line moved by 0.02 eV on average and 0.07 at most with the holes twice as far apart, at the same coverage (6 holes, in PBEsol); by 0.01 eV on average and 0.02 at most with a finer k-mesh (6 holes, in PBEsol); by 0.04 eV on average and 0.14 at most with a cutoff of 600 eV and exact projectors (6 holes, in r²SCAN). At the top of a tall species the holes' distance moved one by 0.11 eV. No thicker slab of a metal was tested. No shift of a surface species from a free molecule was checked against measurements, and such a one also has the error of the face's vacuum level. The lines are for this coverage, and include the field of the species in the other cells. In three PBEsol tests outside metals, a quarter of the coverage moved a line by 0.14 to 0.37 eV, or 14 to 27% of the species' change to the vacuum level. A line also depends on its structure: bonds 0.02 Å shorter moved one molecule's Hf 4f by 0.22 eV.", "substrate": {"about": "Its own lines are of a hole in a supercell of 128 atoms of the bulk crystal, at the slab's calculated lattice. The scales' crystals have lattices of their own, so even a pure metal's line can differ a little from the one that sets its scale.", "binding_energy_eV": {"Ni 2p3/2": {"r²SCAN": 852.87, "RPBE": 852.87, "PBEsol": 852.87}, "Al 2p3/2": {"r²SCAN": 72.42, "RPBE": 72.48, "PBEsol": 72.46}}, "clean_face's_work_function_eV": {"r²SCAN": 4.83, "RPBE": 4.62, "PBEsol": 4.81}, "work_function_with_the_species_in_r²SCAN_eV": 4.52}, "lines": [{"line": "B 1s", "atom": "B1", "which_is": "B in B2H5, bonded to 3 H and B, and to 2 Ni and Al of the surface", "atoms_like_it_with_itself": 1, "bond_lengths_ang": {"H": [1.23, 1.3, 1.3], "B": [1.79], "surface Ni": [2.11, 2.18], "surface Al": [2.29]}, "height_over_the_clean_face's_outermost_heavy_atom_ang": 1.5, "binding_energy_eV": {"r²SCAN": 189.12, "RPBE": 189.51, "PBEsol": 189.42}, "shifts": [{"from": "free B2H6's B bonded to 4 H and B", "eV": {"r²SCAN": -2.85, "RPBE": -2.97, "PBEsol": -2.78}, "initial-state_part_in_r²SCAN_eV": 0.85, "final-state_part_in_r²SCAN_eV": -3.7}], "in_r²SCAN": {"bader_charge_without_and_with_the_hole_e": [0.99, -0.73], "species'_gain_of_bader_electrons_with_the_hole": 0.9, "correction_for_the_hole's_images_already_included_eV": -0.01}}, {"line": "B 1s", "atom": "B2", "which_is": "B in B2H5, bonded to 3 H and B, and to Ni and Al of the surface", "atoms_like_it_with_itself": 1, "bond_lengths_ang": {"H": [1.2, 1.24, 1.35], "B": [1.79], "surface Ni": [2.09], "surface Al": [2.32]}, "height_over_the_clean_face's_outermost_heavy_atom_ang": 1.8, "binding_energy_eV": {"r²SCAN": 188.75, "RPBE": 189.13, "PBEsol": 189.04}, "shifts": [{"from": "free B2H6's B bonded to 4 H and B", "eV": {"r²SCAN": -3.23, "RPBE": -3.35, "PBEsol": -3.16}, "initial-state_part_in_r²SCAN_eV": 0.41, "final-state_part_in_r²SCAN_eV": -3.64}], "in_r²SCAN": {"bader_charge_without_and_with_the_hole_e": [1.13, -0.62], "species'_gain_of_bader_electrons_with_the_hole": 0.89, "correction_for_the_hole's_images_already_included_eV": -0.01}}, {"line": "Ni 2p3/2", "atom": "Ni3", "which_is": "surface Ni bonded to H, 6 Al and 4 Ni, and to 2 B of the species", "atoms_like_it_with_itself": 1, "bond_lengths_ang": {"H": [1.75], "Al": [2.48, 2.5, 2.53, 2.56, 2.56, 2.61], "Ni": [2.86, 2.86, 2.87, 2.94], "species B": [2.09, 2.11]}, "height_over_the_clean_face's_outermost_heavy_atom_ang": 0.0, "binding_energy_eV": {"r²SCAN": 853.28, "RPBE": 853.25, "PBEsol": 853.24}, "shifts": [{"from": "the substrate's own line", "eV": {"r²SCAN": 0.41, "RPBE": 0.38, "PBEsol": 0.37}, "initial-state_part_in_r²SCAN_eV": 0.47, "final-state_part_in_r²SCAN_eV": -0.06}], "in_r²SCAN": {"bader_charge_without_and_with_the_hole_e": [-1.02, -0.39], "correction_for_the_hole's_images_already_included_eV": 0.0}}, {"line": "Al 2p3/2", "atom": "Al4", "which_is": "surface Al bonded to 6 Ni and 4 Al, and to B of the species", "atoms_like_it_with_itself": 2, "bond_lengths_ang": {"Ni": [2.42, 2.43, 2.5, 2.53, 2.56, 2.57], "Al": [2.85, 2.87, 2.93, 2.95], "species B": [2.29]}, "height_over_the_clean_face's_outermost_heavy_atom_ang": 0.0, "binding_energy_eV": {"r²SCAN": 72.69, "RPBE": 72.73, "PBEsol": 72.72}, "shifts": [{"from": "the substrate's own line", "eV": {"r²SCAN": 0.27, "RPBE": 0.25, "PBEsol": 0.27}, "initial-state_part_in_r²SCAN_eV": 0.42, "final-state_part_in_r²SCAN_eV": -0.15}], "in_r²SCAN": {"bader_charge_without_and_with_the_hole_e": [1.75, 0.17], "range_of_the_like_atoms'_initial-state_shifts_from_this_one_eV": [0.0, 0.07], "correction_for_the_hole's_images_already_included_eV": 0.0}}, {"line": "Ni 2p3/2", "atom": "Ni5", "which_is": "surface Ni bonded to H, 6 Al and 4 Ni", "atoms_like_it_with_itself": 1, "bond_lengths_ang": {"H": [1.65], "Al": [2.4, 2.42, 2.5, 2.5, 2.51, 2.51], "Ni": [2.81, 2.82, 2.82, 2.86]}, "height_over_the_clean_face's_outermost_heavy_atom_ang": -0.2, "binding_energy_eV": {"r²SCAN": 852.72, "RPBE": 852.72, "PBEsol": 852.71}, "shifts": [{"from": "the substrate's own line", "eV": {"r²SCAN": -0.15, "RPBE": -0.16, "PBEsol": -0.16}, "initial-state_part_in_r²SCAN_eV": -0.16, "final-state_part_in_r²SCAN_eV": 0.01}], "in_r²SCAN": {"bader_charge_without_and_with_the_hole_e": [-1.44, -0.68], "correction_for_the_hole's_images_already_included_eV": 0.0}}, {"line": "Ni 2p3/2", "atom": "Ni6", "which_is": "surface Ni bonded to H, 6 Al and 4 Ni, and to B of the species", "atoms_like_it_with_itself": 1, "bond_lengths_ang": {"H": [1.62], "Al": [2.43, 2.45, 2.48, 2.49, 2.57, 2.59], "Ni": [2.8, 2.8, 2.87, 2.89], "species B": [2.18]}, "height_over_the_clean_face's_outermost_heavy_atom_ang": -0.1, "binding_energy_eV": {"r²SCAN": 852.91, "RPBE": 852.91, "PBEsol": 852.9}, "shifts": [{"from": "the substrate's own line", "eV": {"r²SCAN": 0.04, "RPBE": 0.03, "PBEsol": 0.03}, "initial-state_part_in_r²SCAN_eV": 0.02, "final-state_part_in_r²SCAN_eV": 0.02}], "in_r²SCAN": {"bader_charge_without_and_with_the_hole_e": [-1.34, -0.6], "correction_for_the_hole's_images_already_included_eV": 0.0}}], "agreement_of_the_functionals": {"shifts_whose_sign_they_agree_on": 5, "shifts_whose_sign_they_disagree_on": 0, "other_shifts_within_0.1_eV_of_zero_in_one_or_more": 1, "their_mean_span": "0.08 eV, or 7% of the shifts' mean size"}, "clean_face's_top_atoms'_binding_energies_in_r²SCAN_eV": ["Al bonded to 6 Ni and 4 Al, 0.0 Å deep: 72.25", "Ni bonded to 6 Al and 4 Ni, 0.2 Å deep: 852.50", "Al bonded to 8 Ni and 6 Al, 2.1 Å deep: 72.27", "Ni bonded to 8 Al and 6 Ni, 2.1 Å deep: 852.83"], "structure": {"about": "In Å, with z along the outward normal. The atoms with lines are numbered, and the rest of the species and the slab's nearest atoms follow.", "cell_ang": [[11.43, 0.0, 0.0], [-5.715, 8.082, 0.0], [0.0, 0.0, 19.0]], "atoms": ["B1 0.00 0.00 0.00", "B2 -1.04 -1.42 0.33", "Ni3 -1.45 -0.44 -1.47", "Al4 -0.07 1.72 -1.51", "Ni5 -4.30 -0.38 -1.67", "Ni6 1.42 -0.37 -1.61", "H -0.08 1.12 0.49", "H -0.25 -0.64 1.11", "H 1.26 -0.32 0.01", "H -0.33 -2.44 0.41", "H -1.99 -1.56 1.05", "H -2.98 0.02 -0.76", "Al -0.06 -2.49 -1.47", "Al -2.88 -0.39 -3.60", "Al -5.74 -0.38 -3.61", "Ni -1.47 3.68 -1.72", "Al 2.82 -0.39 -3.59", "Ni 1.40 3.64 -1.71", "Al -0.05 -0.38 -3.58", "Al 2.86 1.64 -1.55", "Al 2.86 -2.40 -1.52", "Ni -1.47 1.61 -3.58", "Al -5.74 -2.41 -1.49", "Al -5.74 1.66 -1.51", "Al -2.92 -2.47 -1.53", "Al -2.92 1.72 -1.54", "Ni 1.38 1.61 -3.58", "Ni 1.37 -2.38 -3.56", "Ni -4.32 -2.40 -3.62", "Ni -4.31 1.64 -3.63", "Ni -7.12 -0.37 -1.71", "Ni -1.46 -2.39 -3.57", "Al -0.04 3.66 -3.62", "Ni 4.22 3.62 -1.75", "Ni -4.31 3.68 -1.73"]}, "run_times": ["the ground state of a slab in VASP, in PBEsol and then RPBE and then r²SCAN (72 atoms): 840 s on 16 vCPUs (AMD EPYC).", "a core hole of a slab in VASP, in PBEsol and then RPBE and then r²SCAN, 6 runs (72 atoms): 895 to 1,212 s each on 16 vCPUs (AMD EPYC)."]}